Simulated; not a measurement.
{"formula": "Na2MnCl4", "space_group": "Pbam", "property": "infrared spectrum", "method": {"name": "r²SCAN+U (U = 1.7 eV on Mn), from the harmonic vibrations at Γ and the Born charges, with those charges from Berry phases, and with the electronic permittivity in HSE06", "program": "dft", "known_error": "In our tests of r²SCAN on 200 measured infrared and Raman lines of 41 crystals, half of the frequencies were within 1.6% and nine in ten within 7%, soft ones worst, but no intensity was compared with a measurement; none of those tests was on a magnet."}, "notes": ["By symmetry, the optical modes are 6Ag + 6B1g + 3B2g + 3B3g, seen in Raman spectra alone; 3B1u + 7B2u + 7B3u, seen in infrared spectra alone; and 4Au, seen in neither.", "Only a few kinds of bond are examined in naming a mode's motion, so it may also stretch others.", "The lines are at their harmonic, transverse frequencies. Stability away from Γ wasn't calculated. Intensities are areas, averaged over directions and for a mole of the formula as it's written. A relative one has the largest as 100, and is null where symmetry forbids the line. Brackets give the direction of the field that is absorbed. Only the main shares of the kinetic energy are given.", "The remaining notes are on the crystal's structure and ground state.", "A real form can lie above another if it is made at high pressure or temperature. DFT can also misrank two forms, as r²SCAN puts rutile above anatase, and hcp Co above bcc.", "In our tests on five chlorides and bromides, the gap in r²SCAN with a U was up to 1.5 eV too narrow.", "r²SCAN+U can choose the wrong magnetic order, or give one to a crystal that really has none."], "caution": "Some of these results are doubtful; see the notes after them.", "values": {"infrared_active_lines": 17, "strongest_line_cm-1": 158, "its_intensity_km_per_mol": 325, "total_intensity_km_per_mol": 1044, "highest_polar_longitudinal_frequency_cm-1": 285, "lines": [{"frequency_cm-1": 57, "symmetry": "B2u (∥ b)", "relative_intensity": 4, "raman_active": false, "kinetic_energy": "Cl 56%, Mn 32%"}, {"frequency_cm-1": 58, "symmetry": "Ag", "relative_intensity": null, "raman_active": true, "kinetic_energy": "Cl 74%, Na 26%"}, {"frequency_cm-1": 58, "symmetry": "Au", "relative_intensity": null, "raman_active": false, "kinetic_energy": "Mn 55%, Cl 45%"}, {"frequency_cm-1": 70, "symmetry": "B2g", "relative_intensity": null, "raman_active": true, "kinetic_energy": "Cl 50%, Na 50%"}, {"frequency_cm-1": 78, "symmetry": "B3u (∥ a)", "relative_intensity": 4, "raman_active": false, "kinetic_energy": "Cl 61%, Mn 20%, Na 19%"}, {"frequency_cm-1": 86, "symmetry": "B1u (∥ c)", "relative_intensity": 1, "raman_active": false, "kinetic_energy": "Mn 41%, Cl 31%, Na 28%"}, {"frequency_cm-1": 89, "symmetry": "B3u (∥ a)", "relative_intensity": 0, "raman_active": false, "kinetic_energy": "Na 55%, Mn 30%"}, {"frequency_cm-1": 96, "symmetry": "B1g", "relative_intensity": null, "raman_active": true, "kinetic_energy": "Cl 71%, Na 29%"}, {"frequency_cm-1": 109, "symmetry": "B2u (∥ b)", "relative_intensity": 28, "raman_active": false, "kinetic_energy": "Na 66%, Cl 21%"}, {"frequency_cm-1": 113, "symmetry": "Ag", "relative_intensity": null, "raman_active": true, "kinetic_energy": "Na 72%, Cl 28%"}, {"frequency_cm-1": 116, "symmetry": "B3g", "relative_intensity": null, "raman_active": true, "kinetic_energy": "Cl 100%", "motion": "stretches Mn–Cl"}, {"frequency_cm-1": 118, "symmetry": "B3u (∥ a)", "relative_intensity": 4, "raman_active": false, "kinetic_energy": "Cl 64%, Na 27%"}, {"frequency_cm-1": 120, "symmetry": "B2g", "relative_intensity": null, "raman_active": true, "kinetic_energy": "Cl 100%", "motion": "stretches Mn–Cl"}, {"frequency_cm-1": 125, "symmetry": "Ag", "relative_intensity": null, "raman_active": true, "kinetic_energy": "Na 53%, Cl 47%"}, {"frequency_cm-1": 131, "symmetry": "B1g", "relative_intensity": null, "raman_active": true, "kinetic_energy": "Cl 53%, Na 47%"}, {"frequency_cm-1": 131, "symmetry": "Au", "relative_intensity": null, "raman_active": false, "kinetic_energy": "Cl 79%, Mn 18%"}, {"frequency_cm-1": 138, "symmetry": "B3g", "relative_intensity": null, "raman_active": true, "kinetic_energy": "Cl 96%"}, {"frequency_cm-1": 138, "symmetry": "B3g", "relative_intensity": null, "raman_active": true, "kinetic_energy": "Na 96%"}, {"frequency_cm-1": 138, "symmetry": "Au", "relative_intensity": null, "raman_active": false, "kinetic_energy": "Na 96%"}, {"frequency_cm-1": 144, "symmetry": "B2u (∥ b)", "relative_intensity": 20, "raman_active": false, "kinetic_energy": "Cl 53%, Mn 26%, Na 21%"}, {"frequency_cm-1": 158, "symmetry": "B1u (∥ c)", "relative_intensity": 100, "raman_active": false, "kinetic_energy": "Cl 52%, Mn 34%", "motion": "stretches Mn–Cl"}, {"frequency_cm-1": 164, "symmetry": "Au", "relative_intensity": null, "raman_active": false, "kinetic_energy": "Cl 72%, Mn 27%", "motion": "stretches Mn–Cl"}, {"frequency_cm-1": 167, "symmetry": "Ag", "relative_intensity": null, "raman_active": true, "kinetic_energy": "Cl 92%", "motion": "stretches Mn–Cl"}, {"frequency_cm-1": 168, "symmetry": "B3u (∥ a)", "relative_intensity": 0, "raman_active": false, "kinetic_energy": "Cl 64%, Na 19%, Mn 17%"}, {"frequency_cm-1": 180, "symmetry": "B3u (∥ a)", "relative_intensity": 71, "raman_active": false, "kinetic_energy": "Na 47%, Cl 44%"}, {"frequency_cm-1": 183, "symmetry": "B2u (∥ b)", "relative_intensity": 7, "raman_active": false, "kinetic_energy": "Cl 84%"}, {"frequency_cm-1": 183, "symmetry": "B1g", "relative_intensity": null, "raman_active": true, "kinetic_energy": "Na 74%, Cl 26%"}, {"frequency_cm-1": 184, "symmetry": "B2g", "relative_intensity": null, "raman_active": true, "kinetic_energy": "Cl 50%, Na 50%"}, {"frequency_cm-1": 188, "symmetry": "Ag", "relative_intensity": null, "raman_active": true, "kinetic_energy": "Cl 60%, Na 40%"}, {"frequency_cm-1": 188, "symmetry": "B1u (∥ c)", "relative_intensity": 13, "raman_active": false, "kinetic_energy": "Cl 59%, Na 39%"}, {"frequency_cm-1": 191, "symmetry": "B1g", "relative_intensity": null, "raman_active": true, "kinetic_energy": "Cl 78%, Na 22%"}, {"frequency_cm-1": 191, "symmetry": "B2u (∥ b)", "relative_intensity": 8, "raman_active": false, "kinetic_energy": "Cl 48%, Mn 38%", "motion": "stretches Mn–Cl"}, {"frequency_cm-1": 206, "symmetry": "B2u (∥ b)", "relative_intensity": 24, "raman_active": false, "kinetic_energy": "Na 46%, Cl 36%, Mn 19%"}, {"frequency_cm-1": 207, "symmetry": "B3u (∥ a)", "relative_intensity": 19, "raman_active": false, "kinetic_energy": "Cl 45%, Mn 44%", "motion": "stretches Mn–Cl"}, {"frequency_cm-1": 208, "symmetry": "B1g", "relative_intensity": null, "raman_active": true, "kinetic_energy": "Cl 88%"}, {"frequency_cm-1": 237, "symmetry": "Ag", "relative_intensity": null, "raman_active": true, "kinetic_energy": "Cl 99%", "motion": "stretches Mn–Cl"}, {"frequency_cm-1": 241, "symmetry": "B1g", "relative_intensity": null, "raman_active": true, "kinetic_energy": "Cl 83%, Na 17%"}, {"frequency_cm-1": 251, "symmetry": "B2u (∥ b)", "relative_intensity": 18, "raman_active": false, "kinetic_energy": "Mn 44%, Cl 44%", "motion": "stretches Mn–Cl"}, {"frequency_cm-1": 265, "symmetry": "B3u (∥ a)", "relative_intensity": 0, "raman_active": false, "kinetic_energy": "Mn 49%, Cl 48%", "motion": "stretches Mn–Cl"}]}, "structure": {"cell": {"a": 6.918, "b": 11.899, "c": 3.845}, "sites": [["Na", "4g", 0.086, 0.319, 0], ["Mn", "2b", 0, 0, 0.5], ["Cl", "4g", 0.2405, 0.044, 0], ["Cl", "4h", 0.1223, 0.8018, 0.5]], "relaxed_in": "r²SCAN+U (U = 1.7 eV on Mn)", "starting_structure": "a measured one from the Crystallography Open Database"}, "ground_state": {"method": "r²SCAN+U", "program": "dft", "energy_above_hull_meV_per_atom": 8, "magnetic_order": "antiferromagnetic", "kind_of_order_is_decided_in_this_method": false}, "notes_on_the_results": {"notes": ["Those differ slightly, which adds to the error of any difference between the runs, and can by itself fail a check.", "The field's k-mesh was a little too coarse. So HSE06's response is corrected by half of the change that PBEsol+U shows from that mesh to a converged one, since HSE06's electronic permittivity changed by about that share in our tests. Uncorrected, the mean electronic permittivity is 2.70. In our tests HSE06's electronic permittivity was 5% below the measured one in MnO, and 7 to 25% below PBEsol+U's in four oxides.", "The Born charges, as means over directions and each element's atoms, are 1.15 for Na, 2.23 for Mn and −1.13 for Cl. A line's dipole needn't follow from the mean Born charges, since their principal values run from −1.37 to −0.86 for Cl.", "The remaining notes are on the crystal's structure and ground state.", "The crystal lies 8 meV per atom above another structure of this formula, one from Alexandria in space group Cmmm.", "The magnetic order is undecided, since the lowest states are too close to rank with confidence.", "The gap depends on the order: in r²SCAN+U and on the same k-points, another state, with a net moment of 5.0 μB per formula unit, has a gap that is 0.11 eV narrower."]}, "run_times": {"this_property": ["r²SCAN+U finite-difference Γ-point phonons with their ground state (14 atoms, 30 k-points, spin-polarised): 2.3 min on 16 vCPUs (AMD EPYC).", "r²SCAN+U single point with Berry-phase polarisation, 8 runs (14 atoms, 48 k-points, spin-polarised): 20 to 32 s each on 4 vCPUs (AMD EPYC), summing to 3.6 min.", "r²SCAN+U single point with Berry-phase polarisation, 7 runs (14 atoms, 48 k-points, spin-polarised): 10 to 12 s each on 16 vCPUs (AMD EPYC), summing to 79 s.", "HSE06 single point (14 atoms, 8 k-points, spin-polarised): 19 s on 16 vCPUs (AMD EPYC).", "HSE06 DFPT permittivity and Born charges with their ground state (14 atoms, 8 k-points, spin-polarised): 12 min on 16 vCPUs (AMD EPYC).", "PBEsol+U single point (14 atoms, 30 k-points, spin-polarised): 8 s on 4 vCPUs (AMD EPYC).", "PBEsol+U single point (14 atoms, 120 k-points, spin-polarised): 14 s on 16 vCPUs (AMD EPYC).", "PBEsol+U single point with band energies, 4 runs (14 atoms, 120 k-points, spin-polarised): from 10 s (bands at 17 k-points) to 18 s (bands at 87 k-points) on 16 vCPUs (AMD EPYC), summing to 53 s.", "PBEsol+U DFPT permittivity and Born charges with their ground state (14 atoms, 8 k-points, spin-polarised): 67 s on 4 vCPUs (AMD EPYC).", "PBEsol+U DFPT permittivity and Born charges with their ground state (14 atoms, 30 k-points, further k-points of its own for the field's response, spin-polarised): 27 s on 16 vCPUs (AMD EPYC).", "Together these used 5.0 vCPU-hours."]}}